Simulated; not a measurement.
{"material": "amorphous Ti₄₄Hf₃₂Y₂₄ oxide", "nominal_atomic_percent": {"Hf": 11.11, "O": 65.28, "Ti": 15.28, "Y": 8.33}, "how_its_cells_were_made": "The learned potential PET-MAD-S 1.6 cooled 6 melts of about 98 atoms (starting temperature 4200 to 4400 K) at 92 to 97 K/ps, with its pressure corrected to DFT's, to 45% of their starting temperature, and then to 300 K in a few ps. VASP, in r²SCAN+rVV10 without spin, then relaxed each glass's atoms and volume at 0 K. Springs kept the hot anions from pairing. So fast a quench leaves more disorder than a real glass has, and the composition may really crystallise or unmix.", "cell": "Number 2 of 6. One cell's values scatter about the glass's.", "atoms_in_the_cell": {"Hf": 11, "O": 64, "Ti": 15, "Y": 8}, "structure": {"method": "A learned potential's quench, last relaxed in r²SCAN+rVV10 by our DFT code.", "cubic_cell_side_angstrom": 10.502, "positions_angstrom": {"Hf": [[7.79, 10.04, 1.1], [6.44, 8.97, 6.53], [7.71, 1.15, 8.76], [2.5, 2.72, 0.66], [3.28, 9.0, 1.72], [0.39, 10.08, 0.61], [9.35, 6.87, 1.2], [5.48, 7.57, 10.06], [5.82, 2.4, 1.22], [7.46, 4.42, 3.4], [8.88, 3.74, 7.48]], "O": [[1.5, 6.15, 8.48], [3.78, 1.42, 4.42], [2.58, 8.49, 7.66], [9.36, 3.65, 3.16], [6.87, 2.41, 7.38], [2.72, 5.0, 6.11], [9.56, 8.87, 1.69], [5.78, 3.23, 9.7], [7.08, 4.86, 8.06], [7.39, 3.77, 1.32], [5.43, 5.18, 3.31], [4.44, 9.33, 3.37], [0.48, 5.78, 4.56], [6.42, 0.1, 5.07], [4.51, 9.85, 6.4], [3.02, 0.77, 8.26], [8.68, 5.94, 10.02], [0.13, 5.46, 1.72], [4.77, 9.3, 0.32], [9.23, 1.71, 7.28], [9.15, 10.35, 9.86], [7.78, 6.23, 2.21], [9.76, 7.54, 3.71], [0.79, 1.54, 10.43], [3.35, 7.09, 9.92], [9.44, 0.62, 4.47], [5.65, 7.31, 5.52], [0.7, 9.36, 4.4], [1.18, 3.28, 4.78], [9.51, 0.7, 1.88], [8.68, 3.19, 9.45], [0.47, 9.81, 7.99], [4.52, 7.17, 1.81], [1.77, 0.59, 6.05], [5.35, 4.81, 6.15], [7.7, 6.11, 4.64], [5.45, 7.94, 8.13], [7.79, 7.24, 7.05], [7.87, 3.9, 5.57], [4.27, 5.13, 8.36], [0.44, 3.56, 7.45], [7.44, 1.39, 0.3], [7.36, 8.37, 10.5], [1.14, 2.86, 2.18], [1.89, 0.02, 2.11], [5.9, 5.7, 0.09], [4.16, 3.31, 2.0], [1.85, 7.74, 2.27], [7.43, 9.22, 2.9], [0.16, 8.02, 10.15], [7.78, 9.95, 7.63], [2.41, 7.77, 5.28], [2.3, 9.51, 10.33], [5.74, 0.45, 8.89], [8.21, 8.71, 5.21], [2.69, 5.15, 3.29], [2.33, 3.29, 9.25], [4.3, 2.59, 6.76], [4.03, 1.43, 0.33], [2.78, 4.81, 0.64], [5.94, 0.57, 2.04], [9.62, 5.46, 6.61], [10.43, 7.91, 6.55], [6.41, 2.62, 3.59]], "Ti": [[1.28, 9.18, 6.44], [3.63, 0.85, 6.45], [0.6, 4.42, 3.15], [9.13, 9.4, 3.78], [7.3, 4.74, 10.08], [2.73, 5.1, 9.29], [9.26, 6.97, 5.49], [4.16, 0.13, 9.55], [3.95, 5.36, 2.07], [1.87, 7.91, 9.24], [0.99, 4.63, 6.07], [5.43, 3.6, 7.9], [1.23, 7.56, 3.94], [6.89, 5.74, 6.29], [5.23, 0.41, 3.75]], "Y": [[7.82, 1.71, 5.36], [4.03, 3.73, 4.67], [9.15, 8.45, 8.51], [6.17, 7.43, 3.34], [0.9, 1.54, 8.17], [9.46, 2.64, 1.04], [3.83, 6.84, 6.75], [1.07, 1.09, 3.9]]}}, "density": {"method": "The volume that VASP's r²SCAN+rVV10 gave after the learned potential's quench.", "known_error": "It was 4% from the measured density (root mean square) in 45 oxide glasses and dense films.", "g_per_cm3": 6.33}, "thermal_conductivity": {"method": "Calculated by the harmonic theory of Allen and Feldman, in r²SCAN+rVV10 without spin, by our plane-wave PAW DFT code. That relaxed the cell's atoms again at its volume, to 0.003 eV/Å, and found its force constants by perturbation theory, at 500 eV and Γ. They were interpolated to 4×4×4 wavevectors, with the long-ranged forces of the Born charges. A mode's diffusivity sums its couplings to the others by the heat flux, and we gave that sum's delta function a Gaussian's standard deviation of 1.2 meV, which is four spacings of the lower half of the modes. The modes have Bose–Einstein statistics, and the structure is frozen at every temperature. Anharmonicity, the long free paths of sound waves, any electrons' heat and a film's interfaces are left out.", "known_error": "It usually reads low, and it failed its check on films. For about 55 bulk oxide glasses at room temperature, it gave a median 0.8 of the measured value, and 0.65 to 1.1 for eight in ten. About a quarter of those were measured as diffusivities, which we multiplied by our own heat capacities. For 19 oxide and nitride films the median was 0.8 too, but that range was 0.5 to 1.6, and it predicted the changes between one laboratory's films no better than assuming none. In–Zn and In–Ga–Zn oxides read 0.45 to 0.75, and no oxide of Hf or Zr could be checked. Other temperatures are nearly unchecked, and the cold values can be much lower still, as Si₃N₄'s was at 100 K.", "cautions": ["Some of these results are doubtful; see the notes after them."], "at_300_k_w_per_m_k": 1.01, "along_x_y_and_z_at_300_k_w_per_m_k": [0.973, 1.05, 0.997], "by_temperature_w_per_m_k": {"100 K": 0.459, "150 K": 0.662, "200 K": 0.814, "250 K": 0.925, "300 K": 1.01, "400 K": 1.11, "500 K": 1.16, "600 K": 1.2}, "notes_on_the_results": {"cautions": ["In this cell, some interpolated modes away from Γ are imaginary, and are left out."]}}, "dielectric_response": {"method": "Perturbation theory in r²SCAN+rVV10 by our DFT code, on a shifted 2×2×2 mesh, with the ions' part from the harmonic modes at Γ. One soft mode can dominate that part in a cell.", "known_error": "These weren't themselves checked against measurements. In 356 oxide cells both constants were a median 2% above those of a method in VASP, whose static constant erred by about 25% against measured oxides. That one was 1.6 to 1.8 times too high for five of nine films with much La or Zr, and only 0.4 to 0.6 of the four highest measured constants, those of Nb₂O₅, SrTa₂O₆, LaLuO₃ and a bismuth borate.", "electronic_dielectric_constant": 4.82, "static_dielectric_constant": 31.3, "mean_born_charges_e": {"Hf": 5.16, "O": -2.51, "Ti": 4.76, "Y": 4.07}}, "run_times": ["r²SCAN+rVV10 relaxation, perturbation theory with a field and Allen–Feldman sums in our DFT code (98 atoms): 599 s on 16 vCPUs (AMD EPYC)."]}